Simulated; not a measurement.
{"formula": "Y2MoO3(SeO3)3", "space_group": "P-1", "property": "point defect", "of": {"defect": "Nb on Mo's site"}, "method": {"name": "r²SCAN supercell at one k-point, searched from several starting structures in PBEsol, relaxed in VASP, given its energies by single points in our DFT code, corrected for its size, and set against HSE06's band edges", "program": "VASP 6.6.1 for the supercells' structures, with our DFT code for their energies, our DFT code for the band edges and the permittivity, and pydefect 0.10.1 for the correction", "known_error": "Twenty-four acceptors' levels were 0.26 eV from measured ones on average, and mostly too deep; formation energies were 0.5 eV off for Schottky and Frenkel pairs, nearly all in halides, and a like calculation of neutral oxygen vacancies was 0.8 eV off. All those tests but the oxygen vacancies' had VASP's energies for the supercells, and not our DFT code's. The cells weren't relaxed again in our DFT code, which would usually change the energies only slightly."}, "notes": ["Charges from +1 to −1 were calculated, in a supercell of 108 atoms whose images lie 9.9 Å apart. There, at one mean-value k-point, away from Γ, VASP relaxed ten defect structures with PBEsol, and then, with r²SCAN, the best at each charge that the defect held. A relaxation stops, often at its first step in the second functional, once it is predicted to gain under 4 meV more in the first or 8 meV in the second, and that gain is counted. One that runs out of steps may have up to 50 meV left. The size correction (after Kumagai and Oba) uses a static permittivity of 9.2 to 13.0 by axis.", "Where Nb has a partly filled d or f shell, its levels are less sure, since r²SCAN misplaces such a shell.", "This Nb has no valence electron left to give once the defect's charge is −1, so at +1 the further holes are on the host's atoms. Only the nearest neighbours are listed, so longer bonds may be left out. In such a compound of Mo, HSE06's gap may be too wide as well as too narrow, and the levels' depths err with it. The edges' error also passes into the formation energies of charged states, and of those with a shallow or localised carrier.", "The remaining notes are on the crystal's structure and ground state.", "In a wide-gap oxide of Ti, V, Nb, Ta, Mo or W, the gap in r²SCAN is typically 0 to 15% below the measured edge of absorption, by our tests."], "caution": "Some of these results are doubtful; see the notes after them.", "values": {"host_band_gap_eV": 4.18, "stable_charges": [1, -1], "further_charges_may_be_stable": true, "transition_levels": [{"charges": "+1/-1", "above_valence_band_eV": 1.24, "below_conduction_band_eV": 2.95}], "formation_energy_with_fermi_level_at_valence_band_top_eV": {"+1": null, "-1": 2.85}, "formation_energy_with_fermi_level_in_mid_gap_eV": 0.76, "growth_for_these_energies": {"favours_the_defect": "most", "chemical_potentials_from_elements_at_0_K_eV": {"Nb": -7.43, "Mo": -5.34}, "in_equilibrium_with": ["O₂ gas at 1000 K and 1 bar", "solid Y₂(SeO₃)₃ (structure by analogy)", "solid YNbO₄ from the Materials Project", "solid YNbO₂(SeO₃)₂ (structure by analogy)"]}}, "structure": {"cell": {"a": 6.513, "b": 7.086, "c": 10.783, "alpha": 84.84, "beta": 73.19, "gamma": 86.46}, "sites": [["Y", "2i", 0.2027, 0.1825, 0.1686], ["Y", "2i", 0.2676, 0.3608, 0.4909], ["Mo", "2i", 0.2782, 0.1077, 0.7946], ["Se", "2i", 0.2026, 0.6604, 0.2167], ["Se", "2i", 0.2123, 0.8599, 0.5064], ["Se", "2i", 0.3424, 0.6368, 0.8578], ["O", "2i", 0.0402, 0.1916, 0.393], ["O", "2i", 0.0593, 0.8723, 0.1959], ["O", "2i", 0.0816, 0.6001, 0.3816], ["O", "2i", 0.1, 0.4996, 0.149], ["O", "2i", 0.1775, 0.8287, 0.8208], ["O", "2i", 0.2133, 0.1665, 0.9549], ["O", "2i", 0.2817, 0.0381, 0.5831], ["O", "2i", 0.3062, 0.3255, 0.7011], ["O", "2i", 0.3585, 0.662, 0.5403], ["O", "2i", 0.4269, 0.3453, 0.2706], ["O", "2i", 0.4499, 0.7282, 0.9617], ["O", "2i", 0.4533, 0.9752, 0.2323]], "relaxed_in": "r²SCAN", "starting_structure": "a measured one from the Crystallography Open Database"}, "ground_state": {"method": "r²SCAN", "program": "our DFT code", "energy_above_hull_meV_per_atom": 0, "magnetic_order": "none"}, "notes_on_the_results": {"notes": ["Aligned by the mean electrostatic potential, HSE06's valence-band top lies 0.60 eV below r²SCAN's, and its conduction-band bottom 0.36 eV above r²SCAN's, whose gap is 3.22 eV with the supercell's settings. Unless it is said below, a deep level stays put while those edges move, so its depth changes by that edge's shift.", "The formation energies and levels are from single points in our DFT code with r²SCAN, at the same k-point, on the structures that VASP relaxed: the perfect cell's and the defect's at charges of +1, 0 and −1, and also as the trapped hole distorts it. The elements' energies are our DFT code's too, as the chemical potentials are. The structures, the spins, the orbitals that decide which states count and the relaxation that follows a capture are VASP's. So are r²SCAN's own gap and band edges above.", "The level (+1/−1) takes more than one electron at once, but there the charge 0 lies 0.08 eV higher with its hole self-trapped (and its self-interaction taken out), so near that a negative U isn't shown.", "At a charge of −1, it has 4 O at 1.83 to 2.19 Å, where Mo had 4 O at 1.74 to 2.09 Å. At a charge of +1, it has 4 O at 1.80 to 2.18 Å, where Mo had 5 O at 1.74 to 2.17 Å (of which 1 O is now 2.30 Å away), and lies 0.3 Å off the site, and one O atom has moved 1.1 Å off its site.", "The following capture's numbers are only for information, and aren't settled, since one of its two states is never stable. At a charge of 0 the defect can capture an electron from the conduction-band bottom, which frees 3.03 eV. The atoms then move, by 2.7 amu^½ Å in mass-weighted distance, and give 0.99 eV to phonons, so the emission peaks at 2.04 eV. Of that relaxation, 0.26 eV is the correction for the cell's size, mostly for the ions' polarisation beyond it. The motion and its forces are only those within the cell. By the forces that set off that motion, the phonons' mean energy is 57 meV, and so the Huang–Rhys factor is 17. That makes the band 0.56 eV wide at half its height in the cold, and 0.62 eV at 300 K. The two states' parabolas cross 1.1 eV up, which is the classical barrier to capture without light. Any error in HSE06's gap passes into these energies. This capture is at the level (0/−1), 1.15 eV above the valence-band top and 3.03 eV below the conduction-band bottom. That isn't among the levels above, since the state at a charge of 0 misses being stable by 0.08 eV where it comes nearest. In that state the hole traps itself. 51% of its orbital is on one O, with 28% in all on two more O nearby. The first O's bond to Nb, of 1.86 Å, lengthens by 0.11 Å, and its bond to Y, of 2.21 Å, lengthens by 0.06 Å. Farther out, one O at 2.85 Å moves most, by 0.26 Å inwards.", "With the Fermi level at the valence-band top, the formation energy is 1.70 eV at a charge of 0. By these runs that charge is never stable.", "O₂ is taken as no richer than at 1000 K and 1 bar, and all else is at 0 K. With the Fermi level less than 1.33 eV below the conduction-band bottom its energy is below zero, so it would form until it had pushed the Fermi level back.", "With two or more holes, this defect may have a lower structure than the search found, since two O atoms can then bond, and not every pair was tried. So the values that this is likeliest to change aren't given, and the others are for the structures that were found."]}, "run_times": {"this_property": ["Our DFT code, r²SCAN single point (36 atoms, 24 k-points): 10 s on 16 vCPUs (AMD EPYC).", "Our DFT code, HSE06 single point with band energies (36 atoms, 12 k-points, bands at 3 k-points): 4.8 min on 16 vCPUs (AMD EPYC).", "Our DFT code, r²SCAN single point with band energies (36 atoms, 48 k-points, bands at 4 k-points): 17 s on 16 vCPUs (AMD EPYC).", "Our DFT code, r²SCAN DFPT Γ-point phonons, permittivity and Born charges with their ground state (36 atoms, 24 k-points, further k-points of its own for the field's response): 2.1 min on 16 vCPUs (AMD EPYC).", "pydefect, finite-size charge corrections, 20 runs: 2 to 7 s each on 4 vCPUs, summing to 70 s.", "Our DFT code, r²SCAN single point, 5 runs (108 atoms, 1 k-point): from 40 s to 4.7 min (both of those: charged cell) on 4 vCPUs (Intel Xeon), summing to 12 min.", "Our DFT code, r²SCAN single point with band energies (36 atoms, 48 k-points, bands at 13 k-points): 45 s on 4 vCPUs (AMD EPYC).", "Its runs, timed or not, include those on the perfect crystal, and any on an element, but not those behind its hull of competing phases."]}}